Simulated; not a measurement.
{"formula": "In7AlSb8", "space_group": "F-43m", "property": "refractive index and optical absorption", "method": {"name": "r²SCAN with spin–orbit coupling, by independent particles, with the shift that would give HSE06's gap without the coupling, and without excitons, local fields or phonons", "program": "dft"}, "notes": ["Optical spectrum by independent particles, in the DFT code with r²SCAN and spin–orbit coupling, on the structure that r²SCAN+rVV10 relaxed, without excitons, local fields or phonons. Each transition is smeared by 0.1 eV, which limits how well an onset is placed.", "The remaining notes are on the crystal's structure and ground state.", "The ground state's two gaps alone don't show whether spin–orbit coupling has inverted the bands.", "With spin–orbit coupling a gap in r²SCAN+rVV10 is usually too narrow, unless the bands are inverted, so it needn't be nearer the real one than the gap without."], "caution": "Some of these results are doubtful; see the notes after them.", "structure": {"cell": {"a": 12.947}, "sites": [["In", "4a", 0, 0, 0], ["In", "24g", 0.0008, 0.25, 0.25], ["Al", "4b", 0.5, 0.5, 0.5], ["Sb", "16e", 0.3792, 0.3792, 0.3792], ["Sb", "16e", 0.875, 0.875, 0.875]], "relaxed_in": "r²SCAN+rVV10", "starting_structure": "an ordered model of a disordered alloy, made by putting other elements into a structure from the Materials Project or the Crystallography Open Database and relaxing it with the learned potential PET-OMat"}, "values": {"refractive_index_at_589_nm": null, "onset_of_direct_absorption_at_1_per_μm_eV": null}, "ground_state": {"method": "r²SCAN+rVV10", "program": "dft", "energy_above_hull_meV_per_atom": 5, "magnetic_order": "none"}, "notes_on_the_results": {"notes": ["Since the unshifted direct gap with the coupling is so narrow, none of the figures in these notes is given as a value.", "Every transition is moved up by 0.24 eV, which without the coupling would make the least direct gap 0.59 eV, as in HSE06. The coupling narrows r²SCAN's least direct gap by 0.22 eV, to 0.13 eV, which the shift makes 0.37 eV. It narrows r²SCAN's band gap by 0.22 eV, and the same change turns the 0.59 eV in HSE06 into 0.37 eV.", "Averaged over polarisations, absorption reaches 1 per μm (10⁴ cm⁻¹) at 0.37 eV, which is at the band gap of 0.37 eV, and 10 per μm at 1.75 eV. At 589 nm (2.10 eV) it is 28 per μm.", "Up to 7 eV, the mean ε₂ has peaks of 13 at 2.4 eV and 24 at 4.0 eV.", "With the ions held, the mean permittivity is 15.57 in the static limit, for a long-wave index of 3.95. At 589 nm the refractive index is 4.08. That photon's energy lies above the direct gap, so the index there is the real part of a complex one, and can change fast with the wavelength. The index doesn't rise from 656 nm to 486, where it is 4.56 and 3.65, so it has no Abbe number.", "Sunlight (AM1.5G) offers 67.3 mA/cm² above the band gap of 0.37 eV, of which a film 500 nm thick on a mirror, with no reflection at its front, absorbs 61.8. With only the radiative loss of a perfect absorber with that gap, the film's efficiency would be 7.5%.", "Without the coupling, by the same functional and shift, absorption would reach 1 per μm at 0.59 eV, which is at its band gap of 0.59 eV; at 589 nm the absorption would be 36 per μm and the index 4.80; the film's efficiency would be 16.8%.", "The shift exceeds the unshifted direct gap with the coupling, so the strength of the absorption near the edge is uncertain. With the coupling the unshifted direct gap is under 0.15 eV. In this sum one k-point at so narrow a gap stands for its whole cell of the mesh, or is missed, so the absorption near the edge and the permittivity can be out several times over.", "The remaining notes are on the crystal's structure and ground state.", "In r²SCAN+rVV10, a gap as narrow as this crystal's is often half the real one, or less."], "on_the_method": {"known_error": "Our tests don't cover a spectrum that fails its checks."}}, "run_times": {"this_property": ["r²SCAN single point, 2 runs (16 atoms): 10 s (16 k-points) and 12 s (4×4×4 k-mesh) on 4 vCPUs (AMD EPYC).", "r²SCAN single point with band energies, 3 runs (16 atoms, 4×4×4 k-mesh): from 10 s (bands at 2 k-points) to 21 s (bands at 20 k-points) on 4 vCPUs (AMD EPYC), summing to 42 s.", "HSE06 single point (16 atoms, 3×3×3 k-mesh): 22 s on 16 vCPUs (Intel Xeon).", "r²SCAN+SOC single point with band energies (16 atoms, 3×3×3 k-mesh, with a search for the band edges over many further k-points): 13 s on 16 vCPUs (AMD EPYC).", "r²SCAN+SOC ground state and band symmetries (16 atoms, 4×4×4 k-mesh): 2.0 min on 16 vCPUs (AMD EPYC).", "r²SCAN+SOC single point with independent-particle optics (16 atoms, 4×4×4 k-mesh, 16×16×16 k-mesh for the optics, 186 empty bands): 45 min on 32 vCPUs (AMD EPYC).", "r²SCAN single point with independent-particle optics (16 atoms, 4×4×4 k-mesh, 16×16×16 k-mesh for the optics, 93 empty bands): 7.1 min on 16 vCPUs (AMD EPYC).", "r²SCAN single point with independent-particle optics (16 atoms, 4×4×4 k-mesh, 93 empty bands): 4.6 min on 4 vCPUs (AMD EPYC).", "Together these used 27 vCPU-hours."]}}